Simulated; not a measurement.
{"formula": "Sc2CuAs2", "space_group": "P6_3/mmc", "property": "relaxed structure and formation energy", "method": {"name": "r²SCAN", "program": "dft", "known_error": "On compounds other than oxides and halides in our tests, it missed measured formation enthalpies by 0.06 eV per atom and volumes by 1.6% on average. Its competing phases and elements may have used any of our builds. Put on one zero, their energies agreed within 0.13 meV per atom in nine of ten, but about one magnetic run in fifty ended in another state."}, "notes": ["A learned potential took the relaxation's first steps, and DFT finished it. No distortion of lower symmetry was looked for, except any that an order of spins or orbitals brings, so the crystal may be unstable against one.", "The hull is built from a list of measured and predicted phases of these elements, in the same method. Most of those were relaxed by a learned potential and then loosely by DFT, which in a few left the potential's cell as it was.", "In our tests the cohesive energies of 22 transition metals missed by 0.4 eV per atom on average, and a compound carries its elements' errors in proportion.", "The states at the Fermi level are averaged over about 0.1 eV.", "A label such as As1 counts that element's sites, in the structure's order.", "The formation energy is relative to hcp Sc (ferromagnetic in r²SCAN, unlike the real metal; the moments lower that metal by about 40 meV per Sc atom), fcc Cu and black As (not its usual form).", "Our list of phases has no other structure of this formula, so none was compared."], "structure": {"cell": {"a": 3.976, "c": 13.264}, "sites": [["Sc", "4f", "1/3", "2/3", 0.6092], ["Cu", "2b", 0, 0, 0.25], ["As", "2a", 0, 0, 0], ["As", "2c", "1/3", "2/3", 0.25]], "relaxed_in": "r²SCAN", "before_relaxation": {"source": "a calculated one from the Alexandria database", "space_group": "P6_3/mmc", "cell": {"a": 4.014, "c": 13.21}, "sites": [["Sc", "4f", "1/3", "2/3", 0.6089], ["Cu", "2b", 0, 0, 0.25], ["As", "2a", 0, 0, 0], ["As", "2c", "1/3", "2/3", 0.25]]}}, "values": {"formation_energy_eV_per_atom": -1.162, "energy_above_hull_meV_per_atom": 113, "cohesive_energy_eV_per_atom": 4.7, "band_gap_eV": 0.0, "states_at_fermi_level_per_eV_per_atom": 0.38, "unenhanced_sommerfeld_coefficient_mJ_per_K2_per_mol_of_atoms": 0.9, "density_g_per_cm3": 5.55, "volume_Å3_per_atom": 18.16, "magnetic_order": "none", "dimensions_of_bonding": 3, "is_polar": false, "nearest_neighbours_Å": {"Cu–As": 2.3, "Sc–As": 2.71}, "neighbours": {"Sc": "6 As (3 at 2.71 and 3 at 2.96 Å), 3 Cu at 2.96 Å and 4 Sc (3 at 3.70 and 1 at 3.73 Å) [ScAs₆ octahedron, angles 84 to 94°]", "Cu": "3 As at 2.30 Å and 6 Sc at 2.96 Å [CuAs₃ trigonal plane]", "As1": "6 Sc at 2.71 Å", "As2": "3 Cu at 2.30 Å and 6 Sc at 2.96 Å"}, "shortest_distances_of_other_pairs_Å": {"Cu–Cu": 3.98}, "lowest_mixture_of_other_formulas": [{"formula": "ScAs", "space_group": "Fm-3m", "share_of_atoms": 0.8, "formation_energy_eV_per_atom": -1.593, "structure_is_from": "the Materials Project"}, {"formula": "Cu", "share_of_atoms": 0.2}], "energy_above_that_mixture_meV_per_atom": 113}, "notes_on_the_results": {"notes": ["Through its 6 As, Sc shares a face with 1 Sc, edges with 9 Sc and 3 Cu, and corners with 9 Sc (Sc–As–Sc 134 to 180°) and 3 Cu. Through its 3 As, Cu shares edges with 6 Sc, and corners with 6 Sc and 6 Cu (Cu–As–Cu 120°).", "No lower state came from starting with parallel or opposed spins."]}, "run_times": {"relaxation_and_ground_state": ["The learned potential PET-MAD, first guess at the structure, which DFT may not use (10 atoms): 9 s on 4 vCPUs (Intel Xeon).", "r²SCAN single point, 10 runs (10 atoms): from 8 s (72 k-points, spin-polarised) to 30 s (243 k-points, spin-polarised, light settings) on 4 vCPUs (Intel Xeon), summing to 2.9 min.", "r²SCAN single point, 2 runs (20 atoms, 150 k-points, spin-polarised, light settings): 23 to 41 s each on 16 vCPUs (Intel Xeon).", "r²SCAN relaxation (10 atoms, 300 k-points, 5 steps): 7 s on 16 vCPUs (Intel Xeon).", "r²SCAN single point with band energies (10 atoms, 300 k-points, bands at 123 k-points): 8 s on 16 vCPUs (Intel Xeon).", "Together these used 33 vCPU-minutes."]}}